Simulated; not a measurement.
{"formula": "Ca3N2", "space_group": "R-3c", "property": "self-trapping of a carrier as a small polaron", "of": {"carrier": "hole"}, "method": {"name": "r²SCAN supercell at one k-point, searched from several distortions in PBEsol, with the carrier's self-interaction avoided by taking its energy from an orbital of the distorted, neutral cell and its forces from a run with a twentieth of it, and corrected for the cell's size", "program": "VASP 6.6.1, with our DFT code for the permittivities, and pydefect 0.10.1 for the correction", "known_error": "In 34 cases in oxides and halides, of which only three were free holes, it agreed with measurement on whether a carrier traps itself."}, "notes": ["A starting distortion around a single atom was calculated for N and Ca.", "The remaining notes are on the crystal's structure and ground state.", "A real form can lie above another if it is made at high pressure or temperature. DFT can also misrank two forms, as r²SCAN puts rutile above anatase, and hcp Co above bcc.", "The gap in r²SCAN is typically 20 to 30% too narrow, by our tests."], "caution": "Some of these results are doubtful; see the notes after them.", "structure": {"cell": {"a": 6.162, "c": 16.507}, "sites": [["Ca", "18e", 0.2991, 0, 0.25], ["N", "12c", 0, 0, 0.1461]], "relaxed_in": "r²SCAN", "starting_structure": "a calculated one from the Materials Project"}, "values": {"trapping_energy_eV": 0.0}, "ground_state": {"method": "r²SCAN", "program": "our DFT code", "energy_above_hull_meV_per_atom": 17, "magnetic_order": "none"}, "notes_on_the_results": {"notes": ["The supercell has 60 atoms, and its images lie 10.9 Å apart. In that cell, at one mean-value k-point, away from Γ, VASP relaxed two starting distortions with PBEsol, and then with r²SCAN the lowest that stayed localised and the likeliest that didn't. In r²SCAN, at that k-point, the undistorted cell's highest filled orbital is 85% on N and 15% on Ca, counting only what lies within spheres about the atoms.", "No self-trapped hole was found. Held on a single N (one with 6 Ca neighbours), it costs 0.05 eV more than a free hole at the valence-band top, and is on the verge of spreading out. So the trapping energy is given as 0, though that cost is within this method's error. A large polaron, wider than the cell, isn't ruled out.", "The remaining notes are on the crystal's structure and ground state.", "The crystal lies 17 meV per atom above another structure of this formula, one from the Materials Project in space group Ia-3."]}, "run_times": {"this_property": ["Our DFT code, r²SCAN single point (10 atoms, 4×4×4 k-mesh): 5 s on 4 vCPUs (Intel Xeon 6975P-C).", "Our DFT code, r²SCAN DFPT Γ-point phonons, permittivity and Born charges with their ground state (10 atoms, 5×5×5 k-mesh, further k-points of its own for the field's response): 27 s on 16 vCPUs (AMD EPYC).", "pydefect, finite-size charge corrections, 3 runs: 2 to 4 s each on 4 vCPUs (Intel Xeon), summing to 8 s."]}}